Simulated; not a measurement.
{"formula": "RbAuTe2", "space_group": "P4/mbm", "property": "refractive index and optical absorption", "method": {"name": "r²SCAN+rVV10 by independent particles, moved to HSE06's gap, without excitons, local fields, phonons or spin–orbit coupling", "program": "dft", "known_error": "In our tests on 54 crystals with direct gaps over 1.2 eV, it missed the refractive index measured below the gap by 3% on average, while Abbe numbers were about a quarter too high, and absorption near the edge was often only half the measured."}, "notes": ["If p, d or f levels of Au and Te form a band edge, spin–orbit coupling mixes them, which can brighten a weak or forbidden transition, though not one that parity forbids.", "The onsets share the error of HSE06's gap. In our tests on 150 semiconductors to which it gave 1 to 4 eV, HSE06 missed the measured gap by 0.3 eV on average, and was up to about 1 eV too narrow in ionic ones.", "Coordinates of k are in the reciprocal axes of the conventional cell.", "The remaining notes are on the crystal's structure and ground state.", "Without spin–orbit coupling, a narrow gap in r²SCAN+rVV10 of a compound of Sb, Te, Hg or Tl can be too wide as well as too narrow.", "With spin–orbit coupling a gap in r²SCAN+rVV10 is usually too narrow, so it needn't be nearer the real one than the gap without."], "caution": "Some of these results are doubtful; see the notes after them.", "structure": {"cell": {"a": 8.331, "c": 4.004}, "sites": [["Rb", "2a", 0, 0, 0], ["Au", "2d", 0, 0.5, 0], ["Te", "4h", 0.1499, 0.6499, 0.5]], "relaxed_in": "r²SCAN+rVV10", "starting_structure": "a calculated one from the Alexandria database"}, "values": {"refractive_index_at_long_wavelengths": 2.97, "electronic_permittivity": 9.03, "refractive_index_at_589_nm": 4.49, "refractive_index_at_589_nm_by_polarisation": {"across c": 3.36, "along c": 6.77}, "birefringence_at_long_wavelengths": 1.025, "birefringence_at_589_nm": 3.407, "abbe_number": null, "onset_of_direct_absorption_at_1_per_μm_eV": 1.8, "onset_above_band_gap_eV": 0.52, "onset_of_direct_absorption_at_10_per_μm_eV": 1.92, "direct_absorption_at_589_nm_per_μm": 31, "efficiency_of_an_ideal_solar_cell_0.5_μm_thick_by_direct_absorption_percent": 18.2}, "ground_state": {"method": "r²SCAN+rVV10", "program": "dft", "energy_above_hull_meV_per_atom": 0, "magnetic_order": "none"}, "notes_on_the_results": {"notes": ["Every transition is moved up by 0.48 eV, which makes the least direct gap 1.71 eV, as in HSE06. The band gap in HSE06 is 1.28 eV, and without phonons nothing is absorbed between the two.", "The transition across r²SCAN+rVV10's least direct gap, at a point near k = (0.18, 0, 0.21), is weak: its Kane energy 2|p|²/m is 0.03 eV, as a mean over polarisations (0.00 across c and 0.08 along c). The first transition at that point whose mean Kane energy is 1 eV or more lies 0.54 eV higher.", "The polarisations' onsets lie close together: their spread, from where one reaches 1 per μm to where all do, is 0.06 eV.", "Up to 9 eV, the mean ε₂, smoothed by 0.1 eV, has peaks of 17 at 2.2 eV and 9.1 at 5.5 eV.", "Light of 589 nm lies above the direct gap, so the index there is the real part of a complex one, which we haven't tested and which can change fast with the wavelength. The mean index doesn't rise from 656 nm to 486, where it is 4.39 and 3.17, so it has no Abbe number.", "The mean indices, the absorption, its onsets and the efficiency are from n and k averaged over the three principal polarisations, whose permittivities are the eigenvalues of the complex tensor. The electronic permittivity is the mean of those eigenvalues in the static limit, and so needn't be the mean index squared. At 589 nm the three polarisations have indices of 3.36, 3.36 and 6.77, and coefficients 4πk/λ of 7.0, 7.0 and 80 per μm. Where the polarisations differ much, a real film or powder can be far from their mean, depending on its grains' size and orientation.", "Sunlight (AM1.5G) offers 36.2 mA/cm² above the band gap of 1.28 eV, of which a film 500 nm thick on a mirror, with no reflection at its front, absorbs 20.3 by direct transitions. With only the radiative loss of a perfect absorber with that gap, a film's efficiency would be 18.2%. With so indirect a gap a real film also absorbs with a phonon's help, as silicon does, and could be far more efficient.", "Spin–orbit coupling, which is left out, narrows the least direct gap by 0.14 eV, and may move the onsets by as much."]}, "run_times": {"this_property": ["HSE06 single point with band energies (8 atoms, 64 k-points, bands at 2 k-points): 21 s on 16 vCPUs (Intel Xeon).", "r²SCAN+rVV10 single point with independent-particle optics (8 atoms, 108 k-points, 108 bands, k·p interpolation between the k-points): 84 s on 4 vCPUs (Intel Xeon).", "r²SCAN+rVV10 single point with independent-particle optics (8 atoms, 108 k-points, 1 k-point for the optics, 14 empty bands): 30 s on 4 vCPUs (Intel Xeon).", "Together these used 13 vCPU-minutes."]}}